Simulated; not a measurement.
{"formula": "La2MgIr2", "space_group": "C2/c", "property": "electric field gradients and quadrupole couplings", "method": {"name": "r²SCAN", "program": "dft", "known_error": "These runs use's own PAW data, which differ from the ground state's."}, "notes": ["The gradients are for atoms at rest. Vzz is the tensor's principal value of largest size. A coupling is the size of eQVzz/h, for the isotope's tabulated quadrupole moment Q (Stone, IAEA, INDC(NDS)-0833, 2021).", "Spin–orbit coupling is left out, which can move the gradients at and beside Ir. In our tests it moved some heavy elements' by next to nothing, and Bi's in Bi₂Se₃ by over half."], "caution": "Some of these results are doubtful; see the notes after them.", "structure": {"cell": {"a": 10.397, "b": 5.696, "c": 8.345, "beta": 108.73}, "sites": [["La", "8f", 0.1465, 0.1491, 0.148], ["Mg", "4e", 0, 0.6141, 0.25], ["Ir", "8f", 0.1392, 0.3446, 0.5227]], "relaxed_in": "r²SCAN", "starting_structure": "a calculated one from the Alexandria database"}, "values": {"sites": {"La": {"Vzz_1e21_V_per_m2": 9.77, "asymmetry": 0.97, "isotope": "139La", "quadrupole_coupling_size_MHz": 48.7, "highest_NQR_line_MHz": 9.39}, "Mg": {"Vzz_1e21_V_per_m2": -2.78, "asymmetry": 0.33, "isotope": "25Mg", "quadrupole_coupling_size_MHz": 13.4, "highest_NQR_line_MHz": 3.93}, "Ir": {"Vzz_1e21_V_per_m2": -32.4, "asymmetry": 0.57, "Vzz_axis": "at 13° to its shortest bond (to Ir)", "isotope": "191Ir", "quadrupole_coupling_size_MHz": 640, "highest_NQR_line_MHz": 337}}}, "ground_state": {"method": "r²SCAN", "program": "dft", "energy_above_hull_meV_per_atom": 29, "magnetic_order": "none"}, "notes_on_the_results": {"notes": ["By Löwdin's projections in the DFT code, Ir's d orbitals hold 8.20 electrons, and dxy + dx²−y² − (dxz + dyz)/2 − dz² is +0.13, with z along the axis of Vzz. These counts move charge from anions to cations, so they compare only between sites with like neighbours, and to about 0.03 electron. A positive imbalance makes Vzz more positive, but uneven p orbitals, which aren't counted, often outweigh it.", "The gradient at Ir is less sure than the known error says.", "At La and Mg, a coarser mesh of k-points may change the gradient by up to a quarter, or by 0.04 × 10²¹ V/m² where it is small.", "Where the asymmetry is near 1, Vzz's sign and axis say little."]}, "run_times": {"this_property": ["r²SCAN single point with electric field gradients (10 atoms, 1,800 k-points): 96 s on 16 vCPUs (Intel Xeon).", "r²SCAN single point with electric field gradients on a coarser k-mesh as a check (10 atoms, 810 k-points): 4.1 min on 4 vCPUs (Intel Xeon).", "r²SCAN single point (10 atoms, 405 k-points): 18 s on 16 vCPUs (AMD EPYC).", "Together these used 47 vCPU-minutes."]}}